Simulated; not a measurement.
{"material": "amorphous Mo₅₀Ni₅₀", "nominal_atomic_percent": {"Mo": 50.0, "Ni": 50.0}, "how_its_cells_were_made": "The learned potential PET-MAD-S 1.6 cooled 6 melts of about 100 atoms (starting temperature 1800 to 2000 K) at 14 to 44 K/ps, with its pressure corrected to DFT's, to 45% of their starting temperature, and then to 300 K in a few ps. VASP, in r²SCAN at one k-point, without spin, then relaxed each glass's atoms and volume at 0 K. So fast a quench leaves more disorder than a real glass has, and the composition may really crystallise or unmix.", "cell": "Number 3 of 6. One cell's values scatter about the glass's.", "atoms_in_the_cell": {"Mo": 50, "Ni": 50}, "structure": {"method": "A learned potential's quench, relaxed in r²SCAN by VASP.", "cubic_cell_side_angstrom": 10.959, "positions_angstrom": {"Mo": [[0.91, 1.58, 9.42], [2.94, 9.83, 3.54], [9.31, 5.48, 8.28], [9.97, 10.57, 10.08], [7.26, 7.51, 8.57], [7.55, 8.21, 4.14], [9.96, 5.0, 2.95], [3.99, 1.52, 8.16], [9.42, 6.39, 10.76], [0.35, 2.38, 3.12], [9.49, 2.96, 4.92], [9.28, 2.41, 9.41], [7.79, 5.23, 4.24], [4.18, 10.26, 5.74], [10.14, 10.88, 7.53], [1.32, 3.69, 5.31], [6.43, 5.74, 7.01], [1.08, 0.02, 0.5], [10.06, 9.15, 2.18], [4.7, 1.4, 4.01], [4.6, 2.25, 1.35], [2.14, 7.86, 7.31], [1.49, 5.83, 0.39], [3.65, 5.35, 6.68], [9.96, 3.8, 0.5], [10.69, 2.93, 7.25], [5.63, 0.01, 10.54], [5.76, 10.19, 7.67], [0.62, 4.42, 9.42], [3.42, 3.92, 10.11], [7.81, 3.44, 6.86], [6.03, 3.78, 2.86], [7.83, 10.08, 2.25], [5.21, 8.42, 10.15], [9.88, 1.23, 1.29], [1.66, 2.95, 0.81], [3.29, 10.16, 8.7], [5.08, 10.53, 2.2], [9.74, 9.74, 4.89], [5.58, 6.24, 2.29], [2.45, 8.13, 10.25], [6.73, 10.63, 4.75], [1.44, 9.96, 5.97], [10.68, 7.75, 6.49], [7.07, 1.61, 8.62], [3.59, 4.88, 4.2], [8.1, 8.75, 10.91], [2.66, 6.83, 2.79], [7.32, 4.51, 9.52], [3.3, 7.62, 5.14]], "Ni": [[6.29, 8.4, 1.53], [9.77, 7.15, 4.19], [0.87, 9.55, 8.68], [7.85, 4.95, 1.43], [0.11, 6.92, 2.11], [5.4, 2.52, 10.02], [4.0, 8.26, 1.56], [8.3, 6.99, 6.18], [3.57, 2.68, 5.89], [5.15, 8.52, 3.76], [6.78, 6.57, 10.96], [1.13, 6.13, 4.8], [5.53, 6.29, 4.81], [1.37, 4.71, 2.72], [7.2, 2.27, 4.52], [9.11, 0.82, 3.68], [5.26, 3.61, 7.87], [6.86, 1.36, 2.3], [4.5, 7.75, 7.85], [1.6, 8.82, 1.64], [7.83, 10.18, 8.88], [5.64, 3.85, 5.4], [2.35, 3.48, 7.84], [2.69, 5.98, 8.96], [8.32, 0.91, 6.28], [6.0, 8.29, 6.08], [8.39, 7.13, 2.09], [7.41, 2.76, 0.43], [2.23, 1.08, 4.63], [9.56, 8.38, 8.66], [5.61, 4.49, 0.39], [0.98, 5.47, 7.15], [2.69, 0.83, 2.11], [7.9, 0.5, 0.0], [10.96, 8.41, 10.86], [0.59, 10.8, 3.23], [0.88, 8.41, 4.03], [2.85, 2.88, 3.2], [3.23, 1.26, 10.5], [5.84, 1.57, 6.41], [9.97, 5.23, 5.74], [3.57, 4.57, 1.67], [3.4, 10.12, 0.42], [4.0, 6.31, 0.16], [10.89, 1.03, 5.39], [0.47, 6.95, 9.04], [1.76, 1.22, 7.04], [8.56, 3.0, 2.61], [8.17, 9.32, 6.74], [5.15, 5.77, 9.13]]}}, "density": {"method": "The volume that VASP's r²SCAN gave after the learned potential's quench.", "known_error": "Against 31 measured amorphous metals it was 3% high on average, and its root-mean-square error in a change was 9%.", "g_per_cm3": 9.76}, "resistivity": {"method": "Calculated by the Kubo–Greenwood formula, in r²SCAN without spin, by our plane-wave PAW DFT code, at 500 eV on a shifted 3×3×3 mesh. The formula's delta function is broadened to a half-width of 0.1 eV at 1/e of its height. The conductivity is averaged over the axes. The structure is VASP's relaxed one, with no thermal motion, so the temperature enters only by the Fermi function. Spin–orbit coupling, localisation beyond the cell, and a real sample's impurities, voids and surfaces are left out.", "known_error": "It narrowly missed our bar on 93 measured amorphous metals with under 40% of Mn, Fe and Co. It was about 10% low on average, and the root-mean-square error of the logarithm was 26% (32% among films), against 53% for one constant. By a split made afterwards, the 71 that are based on transition metals give 21% against 28%, with 83% of clearly different pairs in the right order, where our bar is 85%. All ten that measure over 300 µΩ cm came out at 0.4 to 0.7 of that. Only one of the 93 held nitrogen, and none was a boride or phosphide of an early transition metal.", "at_300_k_microohm_cm": 113.0, "at_other_broadenings_microohm_cm": {"0.05 eV": 115.0, "0.2 eV": 113.0, "0.4 eV": 113.0}, "notes_on_the_results": {"cautions": ["Among the checked alloys that were calculated at 100 to 200 µΩ cm, one constant did as well as this method (22%), so a small difference from another such alloy may not be real."]}}, "density_of_states": {"method": "Our sums over the same levels, in r²SCAN without spin, by our plane-wave PAW DFT code, each broadened by exp(−x²/s²) with s = 0.15 eV, and counting both spins.", "known_error": "It wasn't checked against measurements. A measured Sommerfeld coefficient is larger than the bare one, by the electrons' coupling to vibrations and spins.", "at_the_fermi_level_per_ev_and_atom": 0.95}, "run_times": ["r²SCAN ground state and Kubo–Greenwood sums in our DFT code (100 atoms): 311 s on 16 vCPUs (AMD EPYC)."]}